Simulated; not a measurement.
{"formula": "AlN", "space_group": "P6_3mc", "property": "point defect", "of": {"defect": "O on N's site"}, "method": {"name": "DD-RSH-CAM supercell at one k-point, with the atoms relaxed from where r²SCAN left them after a search in PBEsol, and corrected for its size, with r²SCAN's changes of energy in a larger supercell of 156 atoms", "program": "VASP 6.6.1, with our DFT code for the band gap and the permittivities, and pydefect 0.10.1 for the correction", "known_error": "Seventeen donors' levels were 0.19 eV from measured ones on average, but the six deeper than 0.1 eV were 0.4 off and the worst 1.7; those tests had no larger supercell and no relaxation in the hybrid."}, "notes": ["Charges from +1 to −3 were calculated, in a supercell of 64 atoms whose images lie 9.6 Å apart. There, at one mean-value k-point, away from Γ, VASP relaxed 22 defect structures with PBEsol, and then, with r²SCAN, the best at each charge that the defect held. A relaxation stops, often at its first step in the second functional, once it is predicted to gain under 4 meV more in the first or 8 meV in the second, and that gain is counted. One that runs out of steps may have up to 50 meV left. The size correction (after Kumagai and Oba) uses a static permittivity of 7.7 to 9.1 by axis.", "VASP then relaxed the perfect cell and five of the defect's structures in DD-RSH-CAM, on the same lattice. The perfect cell's atoms hardly moved. The valence-band top is the perfect cell's highest level, moved by r²SCAN's step from its k-point to the true top, and the gap of 6.5 eV is DD-RSH-CAM's by our DFT code. DD-RSH-CAM's share of exact exchange falls from 100% at short range to 24% at long range, which is the inverse of the crystal's electronic permittivity, and is half way between at 0.3 Å.", "Only the nearest neighbours are listed, so longer bonds may be left out.", "The remaining notes are on the crystal's structure and ground state.", "The gap in r²SCAN is typically 20 to 30% too narrow, by our tests."], "caution": "Some of these results are doubtful; see the notes after them.", "values": {"host_band_gap_eV": 6.47, "stable_charges": null, "transition_levels": [{"charges": "+1/-1", "above_valence_band_eV": null, "below_conduction_band_eV": null}]}, "structure": {"cell": {"a": 3.107, "c": 4.979}, "sites": [["Al", "2b", "1/3", "2/3", 0], ["N", "2b", "1/3", "2/3", 0.3816]], "relaxed_in": "r²SCAN", "starting_structure": "a measured one from the Crystallography Open Database"}, "ground_state": {"method": "r²SCAN", "program": "our DFT code", "energy_above_hull_meV_per_atom": 0, "magnetic_order": "none"}, "notes_on_the_results": {"notes": ["With r²SCAN, VASP also relaxed the states that are stable or nearly so in a larger supercell, of 156 atoms whose images lie 12.3 Å apart, and corrected them likewise. That changed their energies by +0.01 eV at +1 and +0.05 eV at −1. DD-RSH-CAM wasn't run in that cell, and its energies at those charges are given the same changes.", "As the Fermi level rises through the gap, the defect's charge seems to go from +1 to −1. (+1/−1) isn't settled: at a charge of 0, the search for a trapped electron found only one that has at most a quarter of its orbital on any one atom, and whose depth this method can't give. Such a carrier can still be a small polaron that one atom shares with its neighbours. By r²SCAN or r²SCAN+rVV10, with the self-interaction taken out, most that we examined had over two thirds of their orbital on seven atoms. Whatever that state's energy, the charges +1 and −1 cross 5.79 eV above the valence-band top and 0.68 eV below the conduction-band bottom, so the donor level is at least that deep. The charge of −1 may not be stable at all, since the state at a charge of 0 may lie lower.", "Counting from the valence-band top, the study from r²SCAN's energies, in HSE06's gap of 5.6 eV, has (+1/−1) unsettled at 5.28 eV.", "At a charge of +1, it has 4 Al at 1.95 Å, where N had 4 Al at 1.89 Å. At a charge of −1, it has 3 Al at 1.74 to 1.83 Å, where N had 4 Al at 1.89 Å, and lies 0.9 Å off the site.", "The defect's own relaxation in DD-RSH-CAM gained 0.00 eV at +1, 0.01 eV at −1, 0.02 eV at −2 and 0.01 eV at −3.", "These further numbers aren't settled. A state at a charge of 0 isn't counted, since a carrier is held only weakly or loosely, and a distortion that wasn't calculated might trap it. If it is counted, then by DD-RSH-CAM's own states, at +1, 0, −1, −2 and −3, the metastable (+1/0) lies 0.50 eV below the conduction-band bottom, and the uncounted state at a charge of 0 misses being stable by 0.18 eV.", "The remaining notes are on the crystal's structure and ground state.", "Only estimates put some other structures of this formula higher, so one may still be lower. They rest partly on a stored DFT result in our DFT code's r²SCAN, and partly on structures that a learned potential relaxed, and DFT didn't."]}, "run_times": {"this_property": ["Our DFT code, r²SCAN DFPT permittivity and Born charges with their ground state (4 atoms, 320 k-points, 320-point k-mesh for the density and further k-points of its own for the field's response): 12 s on 4 vCPUs (Intel Xeon).", "Our DFT code, RPA@r²SCAN dielectric matrix at one q-point with its ground state (4 atoms, 18 k-points, 374 empty bands, 150 eV screening cutoff): 3 s on 4 vCPUs (AMD EPYC).", "Our DFT code, DD-RSH-CAM single point (4 atoms, 144 k-points): 3 s on 16 vCPUs (AMD EPYC).", "Our DFT code, r²SCAN single point (4 atoms, 320 k-points): 4 s on 4 vCPUs (AMD EPYC).", "Our DFT code, HSE06 single point (4 atoms, 144 k-points): 3 s on 16 vCPUs (AMD EPYC).", "Our DFT code, r²SCAN single point with band energies (4 atoms, 600 k-points, bands at 4 k-points): 4 s on 4 vCPUs (AMD EPYC).", "Our DFT code, r²SCAN DFPT Γ-point phonons, permittivity and Born charges with their ground state (4 atoms, 320 k-points, 320-point k-mesh for the density and further k-points of its own for the field's response): 8 s on 4 vCPUs (Intel Xeon).", "pydefect, finite-size charge corrections, 33 runs: 2 s each on 4 vCPUs, summing to 66 s.", "Its runs, timed or not, include those on the perfect crystal, and the semilocal search for the defect's structures."]}}